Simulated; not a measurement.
{"formula": "Cs2CeUSe6", "space_group": "Fm-3m", "property": "band gap", "method": {"name": "HSE06, without phonons or spin–orbit coupling, but for the values that name the coupling", "program": "dft", "known_error": "In our three tests on gaps that end in an empty f level, HSE06 without spin–orbit coupling lay 0 to 1.1 eV above the measured optical gap."}, "notes": ["The change that spin–orbit coupling makes to the gap is from HSE06 made self-consistent with it.", "The remaining notes are on the crystal's structure and ground state.", "r²SCAN leaves the 4f electron of trivalent Ce at the Fermi level, which can make an insulator a metal. A partly filled 4f shell has several states in r²SCAN, and a calculation can end in one that is up to 0.1 eV per atom above the lowest.", "The ground state's two gaps alone don't show whether spin–orbit coupling has inverted the bands."], "caution": "Some of these results are doubtful; see the notes after them.", "values": {"band_gap_eV": 0.8, "gap_type": "direct", "valence_top_at": "Γ", "conduction_bottom_at": "Γ", "least_direct_gap_eV": 0.8, "band_gap_with_spin_orbit_eV": 0.49, "least_direct_gap_with_spin_orbit_eV": 0.49}, "structure": {"cell": {"a": 10.968}, "sites": [["Cs", "8c", 0.25, 0.25, 0.25], ["Ce", "4a", 0, 0, 0], ["U", "4b", 0.5, 0.5, 0.5], ["Se", "24e", 0.2568, 0, 0]], "relaxed_in": "r²SCAN+rVV10", "starting_structure": "a calculated one from the Alexandria database"}, "ground_state": {"method": "r²SCAN+rVV10", "program": "dft", "energy_above_hull_meV_per_atom": 66, "band_gap_eV": 0.38, "band_gap_with_spin_orbit_eV": 0.11, "magnetic_order": "none"}, "notes_on_the_results": {"notes": ["In so narrow a gap the coupling may have inverted the bands, which this calculation doesn't check.", "The remaining notes are on the crystal's structure and ground state.", "Its Ce comes out tetravalent, with no moment, which is doubtful in a compound without N, O, F or Cl: in our tests Ce was trivalent in all 30 such compounds that had a gap and a measured structure, though most of their formulas ask for that. So the real crystal, if it exists, may have moments on Ce, and then a narrower gap or none, whatever the method's usual error."]}, "run_times": {"this_property": ["HSE06 single point, 3 runs (10 atoms): from 48 s (3×3×3 k-mesh) to 78 s (4×4×4 k-mesh) on 16 vCPUs (Intel Xeon), summing to 3.4 min.", "HSE06 single point with band energies (10 atoms, 3×3×3 k-mesh, bands at 3 k-points): 64 s on 16 vCPUs (Intel Xeon).", "HSE06+SOC single point (10 atoms, 4×4×4 k-mesh): 6.3 min on 32 vCPUs (Intel Xeon).", "HSE06+SOC single point with band energies (10 atoms, 4×4×4 k-mesh, bands at 2 k-points): 8.7 min on 32 vCPUs (Intel Xeon).", "Together these used 9.1 vCPU-hours."]}}